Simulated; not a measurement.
{"formula": "ZrW2O8", "space_group": "Pmn2_1", "property": "refractive index and optical absorption", "method": {"name": "r²SCAN by independent particles, moved to HSE06's gap, without excitons, local fields, phonons or spin–orbit coupling", "program": "dft", "known_error": "In our tests on 54 crystals with direct gaps over 1.2 eV, it missed the refractive index measured below the gap by 3% on average, while Abbe numbers were about a quarter too high, and absorption near the edge was often only half the measured."}, "notes": ["If p, d or f levels of W form a band edge, spin–orbit coupling mixes them, which can brighten a weak or forbidden transition, though not one that parity forbids, and can shrink the spread between polarisations.", "The onsets share the error of HSE06's gap. In our tests on 35 oxides of early transition metals to which it gave over 4 eV, HSE06's gap was always wider than the measured one, mostly an edge of absorption, by 1.0 eV on average.", "Coordinates of k are in the reciprocal axes of the conventional cell.", "The remaining notes are on the crystal's structure and ground state.", "In a wide-gap oxide of Ti, V, Nb, Ta, Mo or W, the gap in r²SCAN is typically 0 to 15% below the measured edge of absorption, by our tests."], "structure": {"cell": {"a": 5.931, "b": 7.301, "c": 9.2}, "sites": [["Zr", "2a", 0, 0.2382, 0], ["W", "2a", 0, 0.0837, 0.4043], ["W", "2a", 0, 0.5363, 0.67], ["O", "2a", 0, 0.1288, 0.2139], ["O", "2a", 0, 0.2867, 0.5027], ["O", "2a", 0, 0.3404, 0.7933], ["O", "2a", 0, 0.7151, 0.7906], ["O", "4b", 0.2433, 0.4191, 0.0697], ["O", "4b", 0.2427, 0.9506, 0.4508]], "relaxed_in": "r²SCAN", "starting_structure": "a guess, made by putting other elements into another crystal's structure, and relaxing or resizing it with learned potentials"}, "values": {"refractive_index_at_long_wavelengths": 1.85, "electronic_permittivity": 3.42, "refractive_index_at_589_nm": 1.89, "refractive_index_at_589_nm_by_polarisation": {"along a": 1.88, "along b": 1.9, "along c": 1.9}, "birefringence_at_long_wavelengths": 0.021, "birefringence_at_589_nm": 0.021, "abbe_number": 30, "onset_of_direct_absorption_at_1_per_μm_eV": 5.2, "onset_above_band_gap_eV": 0.25, "onset_of_direct_absorption_at_10_per_μm_eV": 5.48, "direct_absorption_at_589_nm_per_μm": 0, "efficiency_of_an_ideal_solar_cell_0.5_μm_thick_by_direct_absorption_percent": 0.0}, "ground_state": {"method": "r²SCAN", "program": "dft", "energy_above_hull_meV_per_atom": 46, "magnetic_order": "none"}, "notes_on_the_results": {"notes": ["Every transition is moved up by 1.02 eV, which makes the least direct gap 5.13 eV, as in HSE06. The band gap in HSE06 is 4.95 eV, and without phonons nothing is absorbed between the two.", "The transition across r²SCAN's least direct gap, at the zone-boundary point k = (0, 0.5, 0), is forbidden or nearly so: its Kane energy 2|p|²/m is under 0.01 eV. The first transition at that point whose mean Kane energy is 1 eV or more lies 1.04 eV higher.", "Some polarisation reaches 1 per μm at 5.16 eV, and at 5.33 eV all of them do, a spread of 0.17 eV. By axis, it is first reached at 5.16 eV along a, 5.33 eV along b and 5.29 eV along c.", "Up to 12 eV, the mean ε₂, smoothed, has a peak of 5.9 at 6.6 eV."]}, "run_times": {"this_property": ["HSE06 single point with band energies (22 atoms, 18 k-points, bands at 6 k-points): 32 s on 16 vCPUs (AMD EPYC).", "r²SCAN single point with independent-particle optics, 2 runs (22 atoms, 54 k-points): 70 s (1 k-point for the optics, 73 empty bands) and 16 min (109 empty bands) on 4 vCPUs (AMD EPYC).", "Together these used 78 vCPU-minutes."]}}